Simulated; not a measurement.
{"formula": "Ta3Al", "space_group": "Pm-3n", "property": "Bader charges", "method": {"name": "r²SCAN, with Bader's analysis of the density", "program": "our DFT code", "known_error": "In our tests on over 100 crystals, our DFT code's and VASP's mean charges of an element differed by 0.01 e in the median, and by about 0.3 e at most, in perchlorates, where our DFT code's match a calculation with all the electrons."}, "notes": ["A Bader charge is not an oxidation state: in a salt it's usually smaller, and in an alloy it also counts how the atoms share the space.", "Our own script averages the atoms' charges, and gives any maximum of the density on a bond between two like atoms of a non-metal or metalloid to those atoms.", "Electrons between the atoms, as in an electride, count as an atom's unless the density has a maximum there.", "The values leave out spin–orbit coupling."], "values": {"mean_charges_e": {"Ta": -0.03, "Al": 0.08}, "mean_basin_volumes_Å3": {"Ta": 18.6, "Al": 13.6}}, "structure": {"cell": {"a": 5.181}, "sites": [["Ta", "6c", 0.25, 0, 0.5], ["Al", "2a", 0, 0, 0]], "relaxed_in": "r²SCAN", "starting_structure": "a calculated one from the Alexandria database"}, "ground_state": {"method": "r²SCAN", "program": "our DFT code", "energy_above_hull_meV_per_atom": 76, "magnetic_order": "none"}, "notes_on_the_results": {"notes": ["The remaining notes are on the crystal's structure and ground state.", "Another structure of this formula, one from Alexandria in space group Cmcm, lies 38 meV per atom below the crystal."]}, "run_times": {"this_property": ["Our DFT code, r²SCAN single point with Bader charges (8 atoms, 686 k-points): 29 s on 4 vCPUs (Intel Xeon)."]}}